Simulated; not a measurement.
{"formula": "Cu3GaAl2Se6", "space_group": "C2", "property": "piezoelectric response", "method": {"name": "r²SCAN, from the Berry phases and stresses of strained cells, the Born charges and the vibrations at Γ, at 0 K", "program": "dft", "known_error": "In our tests of r²SCAN on three crystals like wurtzite, d₃₃ was 2 to 20% from the measured one, and a soft crystal's coefficients, or those whose electrons' and atoms' parts largely cancel, can be much further off."}, "notes": ["The coefficients are the independent ones of one domain, in Voigt's notation, with x along a and y in the plane of a and b. e is for a held strain, and d for a free crystal. Both change sign in the inverted crystal.", "The remaining notes are on the crystal's structure and ground state.", "r²SCAN puts Cu's and Ag's filled d levels too high, so such a compound's gap is typically 0.6 to 1.1 eV too narrow, and can close."], "caution": "Some of these results are doubtful; see the notes after them.", "structure": {"cell": {"a": 7.919, "b": 11.061, "c": 12.521, "beta": 108.43}, "sites": [["Cu", "2a", 0, 0, 0], ["Cu", "2b", 0, 0.2517, 0.5], ["Cu", "4c", 0.1665, 0.5008, 0.3336], ["Cu", "4c", 0.1666, 0.75, 0.8328], ["Ga", "4c", 0.1668, 0.2505, 0.8337], ["Al", "2a", 0, 0.5005, 0], ["Al", "2b", 0, 0.7507, 0.5], ["Al", "4c", 0.1669, 1.0006, 0.3334], ["Se", "4c", 0.0822, 0.6245, 0.1665], ["Se", "4c", 0.0814, 0.8758, 0.6656], ["Se", "4c", 0.0834, 0.3765, 0.6662], ["Se", "4c", 0.0845, 0.1244, 0.1669], ["Se", "4c", 0.25, 0.3762, 0.0013], ["Se", "4c", 0.2495, 0.626, 0.5011]], "relaxed_in": "r²SCAN", "starting_structure": "a guess, made by putting other elements into another crystal's structure, and relaxing or resizing it with learned potentials"}, "values": {"largest_longitudinal_e_C_per_m2": 0.04, "largest_longitudinal_d_pC_per_N": 0.4, "largest_shear_d_pC_per_N": 0.9, "size_of_hydrostatic_d_pC_per_N": 0.0, "largest_longitudinal_g_mV_m_per_N": 5.1, "largest_thickness_coupling_k2_percent": 0.0, "largest_shear_thickness_coupling_k2_percent": 0.0, "largest_clamped_film_e31f_C_per_m2": 0.04, "largest_harvesting_figure_GPa": 0.02, "e_C_per_m2": {"e14": 0.02, "e16": -0.03, "e21": -0.01, "e22": 0.0, "e23": 0.01, "e25": 0.01, "e34": 0.03, "e36": 0.02}, "d_pC_per_N": {"d14": 0.5, "d16": -0.7, "d21": -0.1, "d22": 0.0, "d23": 0.1, "d25": 0.5, "d34": 0.8, "d36": 0.5}, "elastic_constants_GPa": {"C11": 120, "C12": 58.9, "C13": 34.0, "C22": 98.7, "C23": 58.9, "C33": 120, "C44": 43.5, "C55": 20.3, "C66": 43.5, "C15": -0.1, "C25": 0.0, "C35": 0.1, "C46": 0.0}}, "ground_state": {"method": "r²SCAN", "program": "dft", "energy_above_hull_meV_per_atom": 1, "magnetic_order": "none"}, "notes_on_the_results": {"notes": ["The longitudinal e is largest in size along (x, y, z) = (0.24, 0.58, 0.78), at +0.04 C/m². Of that, −0.58 comes from the electrons with the atoms held, and +0.62 from the atoms' shifts.", "A plate's most nearly longitudinal thickness vibration has a coupling k² of under 0.1%, however the plate is cut. A shear thickness vibration's k² is under 0.1% in any cut.", "In a film that its substrate holds in the plane, the transverse coefficient e₃₁,f, which is the charge on its faces for a stretch in the plane, is up to 0.04 C/m² in size, with the film's normal along (x, y, z) = (0.82, 0.20, 0.54). The harvesting figure e₃₁,f²/ε is under 0.1 GPa.", "In size, the largest longitudinal d is 0.4 pC/N, along (x, y, z) = (0.28, 0.58, 0.76). The largest voltage coefficient g of a plate with electrodes on its faces, which is d over the free crystal's permittivity, both along its normal, is 5.1 mV m/N, along (x, y, z) = (0.28, 0.58, 0.77). The largest shear coefficient of any cut is 0.9 pC/N in size, with the field along (x, y, z) = (0.28, 0.00, 0.96), and the shear in a plane that contains the field. The hydrostatic coefficient, which is the polarisation that an equal pressure on all sides gives, is 0.0 pC/N in size. For a field along the polar axis, in whichever sense gives the larger result, the least of the three principal strain coefficients is −0.3 pC/N. That is no further from zero than its error of 0.8 pC/N, so its sign isn't settled.", "No total e here reaches 0.1 C/m², and two programs' values can differ by 0.02 C/m², so e and the figures that follow from it are rough."]}, "run_times": {"this_property": ["r²SCAN DFPT Γ-point phonons, permittivity and Born charges with their ground state (24 atoms, 45 k-points, 192-point k-mesh for the density and further k-points of its own for the field's response): 12 min on 16 vCPUs (AMD EPYC).", "r²SCAN single point with Berry-phase polarisation, 9 runs (24 atoms, 75 k-points): 28 to 46 s each on 16 vCPUs (AMD EPYC), summing to 5.4 min.", "Together these used 4.5 vCPU-hours."]}}